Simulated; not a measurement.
{"series": "Loss of CO from M(OMe)4(CO) as a neutral molecule, in the gas", "what_changes": "the central atom, M", "about": "These values are gathered from the members' own records, and the series may have further members that aren't given here. A pair of members is compared in the methods that have both. The methods disagree on it if two put it in opposite orders, each by more than any stated margin, and it's otherwise too close to tell if one is within that margin. Signs are counted likewise. A percentage is null where the mean size is within the margin. Agreement between methods doesn't show that they're right.", "quantities": [{"quantity": "the reaction's enthalpy at 298 K, in kJ/mol", "methods_and_checks": ["Single points, in Gaussian bases, on PBE0-D3(BJ) structures, with shared vibrational and spin–orbit terms. CCSD(T) is in a triple-zeta basis, with MP2's correction to quadruple zeta. A member may never have been made. The check that follows covers only the members that are marked as within it. On 25 measured binding enthalpies of neutral ligands (mostly CO on transition metals, and amines and ethers on group 13), ωB97M-V is off by a mean of 13 kJ/mol (12%), and misses the marks that were set beforehand."], "members": [{"member": "Ti(OMe)4(CO)", "note": "In the lowest form found, CO is only loosely held, over 1.3 times the sum of the covalent radii from the centre.", "ωB97M-V": 6.6, "PBE0-D3(BJ)": 7.5, "r²SCAN-D4": 6.6, "ωB97M(2)": 5.7, "CCSD(T)": 6.9}, {"member": "Zr(OMe)4(CO)", "ωB97M-V": 7.8, "PBE0-D3(BJ)": 9.0, "r²SCAN-D4": 10.5, "ωB97M(2)": 6.6, "CCSD(T)": 6.3}, {"member": "Hf(OMe)4(CO)", "ωB97M-V": 7.0, "PBE0-D3(BJ)": 8.0, "r²SCAN-D4": 9.1, "ωB97M(2)": 6.5, "CCSD(T)": 5.0}], "agreement": {"margin": 4.0, "all methods": {"on_each_member's_sign": {"agree": 3, "disagree": 0}, "on_each_pair's_order": {"agree": 0, "disagree": 0, "too_close_to_tell": 3}}, "PBE0-D3(BJ) against ωB97M-V": {"on_each_member's_sign": {"agree": 3, "disagree": 0}, "on_each_pair's_order": {"agree": 0, "disagree": 0, "too_close_to_tell": 3}, "mean_difference": 1.03, "mean_absolute_difference_as_percent_of_the_mean_size": 14.5, "mean_absolute_difference_in_changes_between_members_as_percent_of_their_mean_size": null}, "r²SCAN-D4 against ωB97M-V": {"on_each_member's_sign": {"agree": 3, "disagree": 0}, "on_each_pair's_order": {"agree": 0, "disagree": 0, "too_close_to_tell": 3}, "mean_difference": 1.6, "mean_absolute_difference_as_percent_of_the_mean_size": 22.4, "mean_absolute_difference_in_changes_between_members_as_percent_of_their_mean_size": null}, "ωB97M(2) against ωB97M-V": {"on_each_member's_sign": {"agree": 3, "disagree": 0}, "on_each_pair's_order": {"agree": 0, "disagree": 0, "too_close_to_tell": 3}, "mean_difference": -0.867, "mean_absolute_difference_as_percent_of_the_mean_size": 12.1, "mean_absolute_difference_in_changes_between_members_as_percent_of_their_mean_size": null}, "CCSD(T) against ωB97M-V": {"on_each_member's_sign": {"agree": 3, "disagree": 0}, "on_each_pair's_order": {"agree": 0, "disagree": 0, "too_close_to_tell": 3}, "mean_difference": -1.07, "mean_absolute_difference_as_percent_of_the_mean_size": 17.8, "mean_absolute_difference_in_changes_between_members_as_percent_of_their_mean_size": null}}}, {"quantity": "the length of the bond that breaks, in Å", "methods_and_checks": ["Relaxed in PBE0-D3(BJ), in the DFT code. On 33 measured gas-phase bond lengths, PBE0-D3(BJ) is off by a mean of 0.009 Å (0.5%), and passes the marks that were set beforehand."], "members": [{"member": "Zr(OMe)4(CO)", "PBE0-D3(BJ)": 2.966}, {"member": "Hf(OMe)4(CO)", "PBE0-D3(BJ)": 2.897}]}]}